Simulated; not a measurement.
{"formula": "Sr4PtAg", "space_group": "P4/mmm", "property": "optical response and colour of a metal", "method": {"name": "r²SCAN", "program": "dft", "known_error": "In our tests on 21 metals, its reflectance near 633 nm missed the measured one by 4 percentage points in the median, but by 19 to 28 in copper, TiN and AuAl₂, and in an earlier test by 38 in VN."}, "notes": ["The spectrum is that of independent particles, without local fields or spin–orbit coupling. The free electrons' damping isn't calculated, but taken as 0.1 eV. The transitions between bands are smeared by 0.1 eV, and their lifetimes, which would smooth peaks and dips, are left out.", "A reflectance is a flat surface's at normal incidence, and the colour is that of its mirror reflection in daylight. They and ε are means over polarisations. The film is free-standing and has that mean ε, and the sunlight is AM1.5G. The sphere is far smaller than the wavelength, and a value for a range is a mean over photon energy. The dip is the lowest clear local minimum from 390 to 750 nm, and its place is only rough.", "The lowest plasmon is taken as the first energy at which ε₁ rises through zero with an ε₂ under 2, or under 5 if that zero is sharp. The strongest peak of energy loss can lie far higher."], "structure": {"cell": {"a": 5.342, "c": 7.621}, "sites": [["Sr", "4i", 0, 0.5, 0.2376], ["Pt", "1a", 0, 0, 0], ["Ag", "1d", 0.5, 0.5, 0.5]], "relaxed_in": "r²SCAN", "starting_structure": "a calculated one from the Alexandria database"}, "values": {"unscreened_plasma_energy_of_free_electrons_eV": 3.1, "least_unscreened_plasma_energy_over_polarisations_eV": 3.03, "polarisation_of_plasmon_and_onset": "none, as they are those of the mean ε", "lowest_plasmon_eV": 2.98, "interband_onset_eV": null, "width_of_clear_window_above_plasmon_eV": 0.0, "reflectance_percent": {"450 nm": 63, "550 nm": 80, "633 nm": 73, "650 nm": 71}, "permittivity_at_633_nm": {"ε1": -13, "ε2": 11}, "dip_in_reflectance": {"wavelength_nm": 400, "reflectance_percent": 12}, "interband_ε2": {"0.5 eV": 22, "0.75 eV": 27, "1 eV": 23, "1.25 eV": 25, "1.5 eV": 25, "2 eV": 9.7, "3 eV": 1.4, "5 eV": 4.9}, "plasmonic_quality_−ε1/ε2_at_633_nm": 1.2, "colour_CIELAB": {"L*": 91, "a*": -10, "b*": 16, "C*": 19}, "sunlight_absorbed_by_an_opaque_piece_percent": 38, "daylight_through_a_10_nm_film_percent": 54, "width_of_hyperbolic_range_eV": 0.0, "absorption_of_a_small_sphere_in_water_um2_per_um3": {"400 to 700 nm": 54, "700 to 1350 nm": 5.8}, "mean_interband_ε2_from_800_to_2500_nm": 24}, "ground_state": {"method": "r²SCAN", "program": "dft", "energy_above_hull_meV_per_atom": 76, "magnetic_order": "none"}, "notes_on_the_results": {"notes": ["The free electrons' plasma energy is 3.10 eV (3.0 across c and 3.2 along c). The mean ε₁ first rises through zero at 0.63 eV, but with an ε₂ of 28 that is too damped to count as a plasmon. The lowest zero that is sharp, or has little loss, is the plasmon at 2.98 eV. By axis, the lowest plasmons are: 2.98 eV (a zero at 0.62 eV is too damped) across c and 2.98 eV (a zero at 0.66 eV is too damped) along c.", "Up to 8 eV, the mean ε₂ of the transitions between bands has local peaks of 28 at 0.8 eV, 4.3 at 3.4 eV and 5.6 at 4.9 eV. It is already over 1 at 0.3 eV, the lowest energy that is looked at, so no onset is given. It is over 1 at the plasmon, so no clear window, in which it would stay under 1, opens there.", "Between 0.5 and 5 eV, a small sphere of it in water absorbs with its most prominent peak at 2.67 eV, where its cross-section for each volume is 153 μm² per μm³ and ε is −2.8 + 1.4i for the polarisation that absorbs most. The sphere's plasmon needs ε₁ near −3.5 and a small ε₂.", "From 5.86 eV to 6.08 eV, ε₁ is negative for one polarisation and positive for another, and that is the widest of several such stretches. But to count as hyperbolic it has to be larger in size than ε₂ in both, and no such range is 0.05 eV wide. Within that stretch it comes nearest at 5.96 eV, where ε is 0.15 + 2.6i across c and −0.20 + 2.5i along c."]}, "run_times": {"this_property": ["r²SCAN single point with independent-particle optics (6 atoms, 256 k-points, 123 bands, k·p interpolation between the k-points): 1.8 min on 4 vCPUs (Intel Xeon)."]}}